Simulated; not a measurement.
{"formula": "Tl2PaTaO8", "space_group": "Cmmm", "property": "effective masses", "method": {"name": "r²SCAN without spin–orbit coupling or phonons, as the bare bands' conductivity masses, averaged over each edge's carriers at 300 K", "program": "The DFT code and BoltzTraP2 26.3.1", "known_error": "We have no test on f bands, whose masses depend strongly on the functional."}, "notes": ["A carrier's mass is the harmonic mean over directions.", "The distance to the next band is the least at one k-point, among the states within 0.1 eV of the edge.", "In reality an actinide's 5f bands are much changed by spin–orbit coupling and by correlation, which are left out, so the figures for any edge that is made of them are only a rough guide.", "The remaining notes are on the crystal's structure and ground state.", "Few compounds of Pa have been made, so a missing competing phase is likelier than usual.", "Where empty 5f levels set the gap, that in r²SCAN can be far narrower than a hybrid functional's, and we haven't tested it against measurement.", "With spin–orbit coupling a gap in r²SCAN is usually too narrow, so it needn't be nearer the real one than the gap without."], "values": {"electron_mass_mₑ": 0.42, "electron_masses_by_direction_mₑ": {"along a": 0.34, "along b": 0.46, "along c": 0.48}, "electron_density_of_states_mass_mₑ": 0.41, "effective_density_of_conduction_states_at_300_K_per_cm3": 6.6e+18, "conduction_bottom_at": "Γ", "distance_to_the_next_conduction_band_eV": 1.23, "hole_mass_mₑ": 0.94, "hole_masses_by_direction_mₑ": {"along a": 0.36, "along c": 3.1, "along b": 13}, "hole_density_of_states_mass_mₑ": 3.0, "effective_density_of_valence_states_at_300_K_per_cm3": 1.3e+20, "valence_top_at": "Γ", "distance_to_the_next_valence_band_eV": 0.06}, "structure": {"cell": {"a": 6.999, "b": 7.196, "c": 6.723}, "sites": [["Tl", "4k", 0, 0, 0.2601], ["Pa", "2b", 0.5, 0, 0], ["Ta", "2c", 0.5, 0, 0.5], ["O", "4g", 0.1994, 0, 0], ["O", "4h", 0.2164, 0, 0.5], ["O", "8n", 0, 0.3223, 0.2707]], "relaxed_in": "r²SCAN", "starting_structure": "a calculated one from the Alexandria database"}, "ground_state": {"method": "r²SCAN", "program": "dft", "energy_above_hull_meV_per_atom": 43, "magnetic_order": "none"}, "run_times": {"this_property": ["r²SCAN single point with band energies (12 atoms, 72 k-points, bands at 62 k-points): 17 s on 4 vCPUs (Intel Xeon).", "r²SCAN single point with band energies, 5 runs (12 atoms, 72 k-points): from 5 s (bands at 320 k-points) to 19 s (bands at 279 k-points) on 16 vCPUs, summing to 65 s.", "BoltzTraP2, band interpolation and Boltzmann transport (12 atoms, 4 bands, 809 irreducible k-points): 34 s on 4 vCPUs (AMD EPYC).", "Together these used 21 vCPU-minutes."]}}